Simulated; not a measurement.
{"film": "amorphous In–Ga–Zn oxide (In:Ga:Zn = 3:1:1)", "atoms_in_a_cell": {"In": 42, "Ga": 14, "Zn": 14, "O": 98}, "method": "Plane-wave PAW calculations in our DFT code, on periodic amorphous cells of about 72 metal atoms, which a learned potential quenched and r²SCAN relaxed. The other methods are single points there, and the nuclei are at rest. DD-PBE0 has 1/ε∞ of exact exchange, and HISS is a double range-separated hybrid. DD-RSH-CAM has Thomas and Fermi's range here, counting the d shells, which isn't fitted to ε(q) as the published method's is. In the gaps that share is 0.26 and that range 1.28 Å⁻¹, while for ε∞ DD-PBE0's share is 1.11 over r²SCAN's ε∞ of the cell. The structures are from the one k-point (¼, ¼, ¼), and the levels and masses from a 2×2×2 mesh that includes Γ. Permittivities are by perturbation theory, with the field on a shifted 2×2×2 mesh. The middle of the smooth cutoff is at 540 eV, or 510 in the hybrids and 570 in TASK, and the ageing's trials were at 330.", "film's_making": "The film is modelled by 8 cubic, periodic and stoichiometric cells of 168 atoms, with no surface and no hydrogen of their own. A learned potential cooled each from a melt, at 10 K/ps from 1,900 to 700 K, at no pressure. r²SCAN relaxed the cells to zero pressure, though a cube keeps a shear stress of about 1 GPa, and aged them: it put a vacancy (neutral, and +2) or a proton at each O, or a hydride beside each metal atom, relaxed, undid that and relaxed again, and kept any form that was over 0.04 eV lower with no O–O or metal–metal bond. A wider search can still find lower ones. A sputtered or ALD film isn't made so, and its structure may differ.", "definitions": "The gap is from the highest filled level to the lowest empty one. The former is a localised tail state, so it isn't a Tauc gap. An edge's zero is the electrostatic potential within 0.5 Å of the O nuclei, less the free atom's, as a mean. It depends on the PAW datasets, so only changes between films in one method mean anything. Those aren't band offsets, since the zero moves with O's neighbours, as a core level does. The mass is the mean of three at the conduction band's minimum, with no carriers. The ions' part is harmonic and at fixed strain, and one soft mode can raise it greatly, so a film's is its cells' median. A metal atom is bonded to each O within 2.65 Å for In, 2.4 for Ga and 2.5 for Zn. The number of atoms that a state is spread over is the inverse of the sum of their shares' squares. Bragg strength is the mean of the three largest |⟨exp(ik·r)⟩|², and crystal-like atoms are counted by Steinhardt's q₆, each for the more ordered of the cations and the anions. A cell that passed 0.35 or 25% was dropped.", "known_errors": "In one cell of InGaZnO₄, Γ alone gave gaps within 0.05 eV (1.1%) of this mesh's in r²SCAN, TASK, HSE06, PBE0, DD-RSH-CAM and G₀W₀, and finer meshes raised r²SCAN's ε∞ by 0.4%. G₀W₀'s gap there, at Γ, was 21% wider from HSE06 than from r²SCAN. Before any ageing, eight cells of InGaZnO₄ that were three times as large had mean gaps at Γ 11 ± 4% narrower in r²SCAN and 7 ± 2% in HSE06 than eight of this size (with standard errors). So the gap isn't converged in size, probably since a larger cell holds a deeper tail state. In r²SCAN those cells were 1.3 ± 0.8% denser, and their mean bonds 0.1 to 0.2% longer. For ten cells drawn at random across the films, r²SCAN in VASP (at 600 eV, with its own PAW datasets) gave gaps at Γ 1.2 to 2.7% narrower than our DFT code's, and pressures of 0.8 to 1.1 GPa, which our DFT code's stiffnesses turn into 0.8 to 1.2% more volume. With harder datasets, at 750 eV and Γ alone, one of them had −0.6 GPa.", "lab_check": "Against measured films, r²SCAN's densities of InGaZnO₄, In₂O₃ and Ga₂O₃ were 2.3% off and the peaks of six bond lengths 0.9% (root mean squares), within our bars of 5 and 2%. Ten measured gaps, of eight compositions from In:Ga:Zn 1:0:1 to Ga₂O₃, were compared with the nearest of ours. On average HSE06's were 21% too narrow, which misses our bar of 15%, r²SCAN's 56%, TASK's 25% and those of G₀W₀ on r²SCAN 6%, while HISS's were 8% too wide, DD-PBE0's 9% and DD-RSH-CAM's 34%. A measured gap is an extrapolated onset, which leaves out the tail states that set these. HSE06's changes with composition were off by 18% of the measured changes (0.14 eV), within our bar of 50%. With no bar set, for InGaZnO₄ and Ga₂O₃ the root of DD-PBE0's ε∞ was 3 to 5% under the refractive index at 620 to 980 nm, and that ε∞ with the ions' part was 1 and 10% over the static permittivity. The masses and edges weren't checked.", "cell": 1, "structure_in_r²SCAN": {"cube's_side_Å": 13.011, "positions_Å": ["In 12.539 3.534 7.508", "In 8.161 8.848 3.705", "In 0.513 11.830 4.867", "In 5.755 11.080 11.483", "In 0.260 11.294 1.215", "In 8.280 8.686 7.692", "In 0.009 9.048 6.420", "In 1.109 2.564 3.631", "In 1.942 10.785 10.906", "In 7.581 3.491 1.340", "In 1.616 9.021 3.439", "In 8.809 11.357 0.779", "In 4.352 4.288 4.948", "In 9.440 11.633 10.532", "In 8.050 6.005 9.347", "In 9.471 0.762 8.341", "In 5.668 9.857 6.109", "In 10.913 10.714 3.780", "In 6.123 0.842 0.473", "In 8.683 8.625 11.608", "In 1.297 2.366 10.190", "In 11.155 3.357 0.886", "In 9.665 4.302 3.894", "In 2.981 7.548 6.312", "In 2.190 5.843 2.510", "In 1.351 2.894 0.460", "In 6.303 12.231 3.259", "In 11.095 6.733 7.547", "In 11.333 1.111 5.609", "In 6.042 5.974 12.020", "In 4.339 3.545 1.035", "In 0.196 5.703 5.065", "In 2.724 5.536 11.723", "In 2.507 4.549 7.917", "In 1.688 1.348 6.420", "In 12.586 5.351 10.991", "In 9.384 5.915 12.927", "In 7.721 2.280 5.241", "In 1.441 7.698 9.616", "In 6.454 3.351 7.983", "In 3.207 0.277 2.671", "In 7.581 6.193 5.726", "Ga 4.655 2.931 10.689", "Ga 3.621 10.799 0.860", "Ga 4.838 9.000 3.409", "Ga 12.793 0.509 12.157", "Ga 10.673 11.020 7.299", "Ga 11.553 8.754 9.666", "Ga 4.479 1.253 5.656", "Ga 4.638 9.143 8.937", "Ga 9.482 3.647 7.336", "Ga 8.337 11.871 5.709", "Ga 5.779 5.914 2.756", "Ga 3.630 12.068 8.312", "Ga 5.053 5.959 8.481", "Ga 4.009 8.731 11.845", "Zn 11.273 2.348 10.346", "Zn 12.058 10.220 11.802", "Zn 9.573 1.243 12.523", "Zn 11.279 0.270 2.138", "Zn 6.729 11.451 8.261", "Zn 8.842 1.200 2.977", "Zn 10.902 8.807 1.317", "Zn 1.051 8.173 0.117", "Zn 3.318 0.588 11.712", "Zn 10.699 7.082 4.114", "Zn 6.568 8.704 0.914", "Zn 8.180 3.143 10.812", "Zn 0.031 12.613 8.745", "Zn 6.511 0.583 10.051", "O 12.802 0.277 1.029", "O 4.343 8.560 5.124", "O 1.964 12.016 9.183", "O 1.468 2.692 8.067", "O 0.272 11.688 11.937", "O 6.110 10.256 3.904", "O 10.050 1.631 1.544", "O 4.580 4.410 11.791", "O 2.671 2.220 2.057", "O 1.375 8.057 7.576", "O 7.983 10.539 11.846", "O 7.320 8.381 5.687", "O 5.817 2.371 1.858", "O 11.922 6.910 9.523", "O 4.040 10.385 7.621", "O 0.197 9.385 10.257", "O 10.936 4.772 7.062", "O 8.777 6.642 4.014", "O 11.931 7.371 5.713", "O 4.547 1.923 12.472", "O 11.761 10.647 5.815", "O 10.678 11.317 1.770", "O 9.489 1.679 10.292", "O 10.172 7.808 12.867", "O 10.486 9.776 10.792", "O 6.663 12.851 11.808", "O 0.977 6.867 11.665", "O 12.750 0.915 10.152", "O 8.061 9.616 1.716", "O 3.635 5.508 6.448", "O 1.716 7.221 4.602", "O 6.193 5.100 1.117", "O 8.065 2.051 7.331", "O 0.696 5.204 7.013", "O 12.371 3.749 9.632", "O 1.512 4.553 3.944", "O 1.513 1.307 12.152", "O 0.133 12.961 6.774", "O 6.547 5.441 7.471", "O 7.677 12.872 1.731", "O 8.549 4.068 8.905", "O 1.281 7.544 1.915", "O 6.140 5.328 4.453", "O 9.457 4.568 1.545", "O 7.780 0.301 4.450", "O 8.032 12.503 9.263", "O 5.426 9.244 10.637", "O 10.026 12.399 12.321", "O 3.519 0.386 6.993", "O 9.965 2.211 4.528", "O 6.592 11.767 6.346", "O 1.195 3.981 11.592", "O 4.705 0.245 4.176", "O 0.070 10.469 3.155", "O 12.932 3.152 1.916", "O 4.862 12.333 1.585", "O 10.998 12.014 8.867", "O 9.862 12.740 6.465", "O 7.918 2.312 12.669", "O 4.511 4.134 8.768", "O 4.101 5.065 2.926", "O 10.476 8.715 3.164", "O 5.942 7.740 2.591", "O 5.219 12.224 9.360", "O 8.909 10.560 7.293", "O 8.095 5.066 11.470", "O 4.146 6.995 12.334", "O 10.816 2.200 7.505", "O 7.406 7.391 12.752", "O 4.289 7.557 8.030", "O 11.286 9.079 7.886", "O 12.543 9.420 0.468", "O 11.470 5.320 3.880", "O 6.348 2.488 9.957", "O 3.662 11.736 11.923", "O 3.323 1.828 10.099", "O 2.238 11.827 1.550", "O 11.557 2.001 12.279", "O 8.557 4.233 5.798", "O 6.420 9.489 8.141", "O 2.458 9.532 12.703", "O 5.713 2.634 5.996", "O 7.967 3.110 3.315", "O 3.146 2.567 5.275", "O 1.524 10.046 5.352", "O 2.351 5.786 9.599", "O 6.088 6.363 9.961", "O 0.015 2.485 5.527", "O 8.826 7.907 9.690", "O 11.188 4.916 12.435", "O 11.728 12.784 4.009", "O 8.924 10.720 4.406", "O 3.000 9.032 10.129", "O 2.556 4.694 0.741", "O 8.999 6.770 7.356", "O 5.109 9.781 0.169", "O 1.663 0.497 4.234", "O 3.420 9.605 2.486"], "greatest_shear_stress_from_being_held_cubic_GPa": 1.3}, "network_in_r²SCAN": {"percent_of_atoms_by_their_number_of_bonds": {"In": {"5": 50, "6": 48, "7": 2}, "Ga": {"4": 43, "5": 50, "6": 7}, "Zn": {"3": 7, "4": 71, "5": 21}, "O": {"3": 38, "4": 62}}, "bonds'_quartiles_Å": {"In–O": [2.113, 2.154, 2.228], "Ga–O": [1.858, 1.886, 1.976], "Zn–O": [1.924, 1.986, 2.038]}, "percent_of_linked_polyhedra_that_share": {"a corner": 73, "an edge": 26, "a face": 1}, "radius_of_a_cell's_widest_void_to_the_nuclei_Å": 2.6, "Bragg_strength": 0.18, "percent_of_crystal-like_atoms": 4, "mean_Bader_charges_e": {"In": 1.93, "Ga": 1.95, "Zn": 1.3, "O": -1.29}}, "edge_states_in_HSE06": {"highest_filled": {"atoms_that_it_is_spread_over": 10, "percent_on": {"In": 5, "Ga": 1, "Zn": 5, "O": 90}}, "lowest_empty": {"atoms_that_it_is_spread_over": 150, "percent_on": {"In": 34, "Ga": 6, "Zn": 8, "O": 52}}}, "warnings_on_these_values": ["permittivities: soft_polar_mode"], "values": {"gap, in eV": {"r²SCAN": 1.2, "TASK": 2.13, "HSE06": 2.21, "HISS": 3.12, "DD-PBE0": 3.0, "DD-RSH-CAM": 3.72, "G₀W₀ on r²SCAN": 2.53}, "valence edge against a reference at the O atoms, in eV": {"r²SCAN": -10.27, "TASK": -10.78, "HSE06": -11.02, "HISS": -12.04, "DD-PBE0": -11.5, "DD-RSH-CAM": -12.25}, "conduction edge against a reference at the O atoms, in eV": {"r²SCAN": -9.07, "TASK": -8.65, "HSE06": -8.81, "HISS": -8.92, "DD-PBE0": -8.5, "DD-RSH-CAM": -8.53}, "electron's effective mass, in m₀": {"r²SCAN": 0.217, "TASK": 0.27, "HSE06": 0.242}, "optical permittivity ε∞": {"r²SCAN": 4.23, "DD-PBE0": 3.82}, "ions' part of the static permittivity": {"r²SCAN": 10.6}, "density, in g/cm³": {"r²SCAN": 6.24}, "mean In–O bond, in Å": {"r²SCAN": 2.182}, "mean Ga–O bond, in Å": {"r²SCAN": 1.924}, "mean Zn–O bond, in Å": {"r²SCAN": 2.001}, "mean number of bonds of In": {"r²SCAN": 5.52}, "mean number of bonds of Ga": {"r²SCAN": 4.64}, "mean number of bonds of Zn": {"r²SCAN": 4.14}, "mean number of bonds of O": {"r²SCAN": 3.62}}, "ageing_in_r²SCAN": {"trials": 382, "of_which_lowered_the_cell": 1, "lower_forms_taken": 1, "each_cell's_fall_in_energy_eV": [0.13], "like_trials_afterwards_at_random_sites": 24, "falls_of_over_0.04_eV_in_those": []}, "note_on_the_runs": "A run of the ageing, or of its test, holds dozens to hundreds of relaxations, of which only the longest gives the steps and atoms below. A figure in a warning there is one run's.", "run_times": ["anneals by molecular dynamics, and relaxations with a learned potential, and not DFT, 7 runs (168 atoms): 155 to 1,189 s each on one shared H100.", "r²SCAN relaxation of the atoms and the volume, in our DFT code (168 atoms): 50 s on 16 vCPUs (AMD EPYC).", "r²SCAN relaxations that age the cell, in our DFT code, 2 runs (167 to 169 atoms): 217 to 1,213 s each on one H200.", "r²SCAN relaxation of the atoms and the volume, in our DFT code (168 atoms): 14 s on one H200.", "permittivities by perturbation theory, in r²SCAN and then DD-PBE0, in our DFT code (168 atoms): 186 s on one H200.", "single points in r²SCAN, TASK, HSE06, HISS, DD-PBE0, DD-RSH-CAM, with the search for lower states, in our DFT code (168 atoms): 191 s on one H200.", "G₀W₀ on r²SCAN, in our DFT code (168 atoms): 39 s on one H200.", "effective masses by perturbation theory, in r²SCAN, TASK and HSE06, in our DFT code (168 atoms): 26 s on one H200.", "r²SCAN relaxations that test the cell's ageing, in our DFT code (167 atoms): 87 s on one H200."]}